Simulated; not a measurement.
{"formula": "Ru2TiSn", "space_group": "Fm-3m", "property": "relaxed structure and ground state", "method": {"name": "PBEsol", "program": "VASP 6.6.1", "in_general": "The crystal is relaxed with density functional theory in VASP, a plane-wave PAW code, using PBEsol, a GGA functional, with spin. DFT starts from a learned potential's guess (PET-MAD or PET-OMat) where that lies near the starting structure, and from the starting structure too where the guess goes far. A few collinear magnetic orders are tried wherever a moment survives, and the relaxation keeps the starting symmetry unless such an order lowers it. All this is at 0 K, for perfectly ordered crystals, without zero-point energy, spin–orbit coupling, a Hubbard U or long-range dispersion forces. VASP gives the energies, forces and stresses, and our own optimiser moves the atoms and the cell, with the stress corrected for the finite cutoff."}, "structure": {"cell": {"a": 6.221}, "sites": [["Ru", "8c", 0.25, 0.25, 0.25], ["Ti", "4a", 0, 0, 0], ["Sn", "4b", 0.5, 0.5, 0.5]], "relaxed_in": "PBEsol", "starting_structure": "a calculated one from the Materials Cloud three-dimensional crystals database, as copied in the data set Massive Atomic Diversity", "before_relaxation": {"space_group": "Fm-3m", "cell": {"a": 6.216}, "sites": [["Ru", "8c", 0.25, 0.25, 0.25], ["Ti", "4a", 0, 0, 0], ["Sn", "4b", 0.5, 0.5, 0.5]]}}, "values": {"volume_Å3_per_atom": 15.05, "density_g_per_cm3": 10.17, "formation_energy_eV_per_atom": -0.58, "band_gap_eV": 0.0, "magnetic_order": "none"}, "notes_on_the_results": {"notes": ["Relaxed Ru₂TiSn: space group Fm-3m, 4 atoms in the primitive cell, 15.05 Å³ per atom, 10.17 g/cm³", "Neighbours: Ru has 4 Ti at 2.69 Å, 4 Sn at 2.69 Å and 6 Ru at 3.11 Å. Ti has 8 Ru at 2.69 Å and 6 Sn at 3.11 Å. Sn has 8 Ru at 2.69 Å and 6 Ti at 3.11 Å.", "Formation energy: −0.580 eV per atom, from hcp Ru (space group P6_3/mmc), ω-Ti (space group P6/mmm; PBEsol puts this form 14 meV per atom lower than hcp Ti) and white Sn (space group I4_1/amd; PBEsol puts this form 30 meV per atom lower than grey Sn).", "Magnetism: no moments. No lower state came from starting with parallel spins.", "Band gap (PBEsol): none, as the valence and conduction bands overlap, by at least 0.12 eV. The density of states at the Fermi level, averaged over about 0.1 eV, is 0.04 per eV per atom."]}, "run_times": {"this_calculation": ["VASP, PBEsol single point, 3 runs (4 atoms, light settings): from 13 s (4×4×4 k-mesh, spin-polarised) to 19 s (7×7×7 k-mesh, spin-polarised) on 16 vCPUs, summing to 48 s.", "The learned potential PET-OMat, finite-difference Hessian to precondition DFT's relaxation, 2 runs (4 atoms): 8 s each on 4 vCPUs (Intel Xeon).", "VASP, PBEsol relaxation, 2 runs (4 atoms, 3 steps): 30 s (7×7×7 k-mesh) and 80 s (12×12×12 k-mesh) on 16 vCPUs (Intel Xeon).", "VASP, PBEsol single point with band energies (4 atoms, 9×9×9 k-mesh, bands at 317 k-points): 1.8 min on 16 vCPUs (AMD EPYC).", "Together these used 71 vCPU-minutes."]}}